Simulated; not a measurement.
{"formula": "DyRh4B4", "space_group": "P4_2/nmc", "property": "relaxed structure and formation energy", "method": {"name": "r²SCAN", "program": "our DFT code", "known_error": "On compounds of trivalent lanthanides with 4f in the core in our tests, it missed measured volumes by 1.5% and five formation enthalpies by 0.1 eV per atom on average. Its competing phases and elements may have used one too. Put on one zero, their energies agreed within 0.13 meV per atom in nine of ten, but about one magnetic run in fifty ended in another state."}, "notes": ["A learned potential took the relaxation's first steps, and DFT finished it. No distortion of lower symmetry was looked for, except any that an order of spins or orbitals brings, so the crystal may be unstable against one.", "The hull is built from a list of measured and predicted phases of these elements, in the same method. Most of those were relaxed by a learned potential and then loosely by DFT, which in a few left the potential's cell as it was.", "The states at the Fermi level are averaged over about 0.1 eV.", "Dy is calculated as trivalent, with its 4f electrons held in the core, so their moment and levels are left out. Its PAW file is pslibrary's, regenerated with an added f projector that was set by agreement with VASP.", "Holding 4f in the core leaves false steps in formation energy from one lanthanide to the next. The energy above the hull mostly cancels these steps. A frozen 4f shell overstates the lanthanides' contraction."], "structure": {"origin_choice": 2, "cell": {"a": 5.304, "c": 7.41}, "sites": [["Dy", "2a", 0.75, 0.25, 0.75], ["Rh", "8g", 0.25, 0.5016, 0.6045], ["B", "8g", 0.25, 0.0801, 0.8999]], "relaxed_in": "r²SCAN", "before_relaxation": {"source": "a calculated one from the Materials Project", "space_group": "P4_2/nmc", "origin_choice": 2, "cell": {"a": 5.343, "c": 7.462}, "sites": [["Dy", "2a", 0.75, 0.25, 0.75], ["Rh", "8g", 0.25, 0.5008, 0.6056], ["B", "8g", 0.25, 0.0811, 0.9016]]}}, "values": {"formation_energy_eV_per_atom": -0.648, "energy_above_hull_meV_per_atom": 16, "band_gap_eV": 0.0, "states_at_fermi_level_per_eV_per_atom": 0.47, "unenhanced_sommerfeld_coefficient_mJ_per_K2_per_mol_of_atoms": 1.11, "density_g_per_cm3": 9.84, "volume_Å3_per_atom": 11.58, "magnetic_order_without_4f_moments": "none", "dimensions_of_bonding": 3, "is_polar": false, "nearest_neighbours_Å": {"B–B": 1.8, "Rh–B": 2.19, "Dy–Rh": 2.94}, "neighbours": {"Dy": "12 Rh (4 at 2.94 and 8 at 3.16 Å) and 12 B (8 at 3.01 and 4 at 3.13 Å)", "Rh": "5 B (2 at 2.19, 2 at 2.21 and 1 at 2.23 Å), 6 Rh at 2.64 to 3.07 Å and 3 Dy (1 at 2.94 and 2 at 3.16 Å)", "B": "1 B at 1.80 Å, 5 Rh (2 at 2.19, 2 at 2.21 and 1 at 2.23 Å) and 3 Dy (2 at 3.01 and 1 at 3.13 Å)"}, "lowest_mixture_of_other_formulas": [{"formula": "Dy2Rh9B6", "space_group": "P6/mmm", "share_of_atoms": 0.63, "formation_energy_eV_per_atom": -0.71, "structure_is_from": "the Materials Project"}, {"formula": "DyRhB4", "space_group": "Pbam", "share_of_atoms": 0.222, "formation_energy_eV_per_atom": -0.687, "structure_is_from": "the Materials Project"}, {"formula": "RhB", "space_group": "P6_3/mmc", "share_of_atoms": 0.148, "formation_energy_eV_per_atom": -0.435, "structure_is_from": "the Materials Project"}], "energy_above_that_mixture_meV_per_atom": 16}, "measured": ["The measured magnetic order is ferromagnetic, at 2 K, from magnetic hysteresis, on a polycrystal (Köhler et al., arXiv:0905.4032, 2009). The calculation holds the 4f electrons of Dy in the core, and so leaves out their moments.", "The measured Curie temperature is about 12 K, by AC susceptibility, on a polycrystal (Köhler et al., arXiv:0905.4032, 2009). The calculation holds the 4f electrons of Dy in the core, and so leaves out their moments.", "A real order can be non-collinear, or repeat over a longer distance than any of the few arrangements that are calculated."], "notes_on_the_results": {"notes": ["The formation energy is relative to hcp Dy (taken without spin, though weak 5d moments would lower that metal by about 20 meV per atom in r²SCAN with 4f frozen), fcc Rh and α-rhombohedral B.", "Another structure of this formula, one built by analogy in space group I4_1/acd, lies 5 meV per atom above the crystal, which counts as a tie, and has nearly the same volume.", "The relaxed crystal is itself among the listed phases, one from the Materials Project, and the Materials Project or the COD lists a sample in its space group.", "No lower state came from starting with parallel or opposed spins."]}, "run_times": {"relaxation_and_ground_state": ["The learned potential PET-OMat, first guess at the structure, which DFT may not use (18 atoms): 17 s on 4 vCPUs (Intel Xeon).", "Our DFT code, r²SCAN single point, 7 runs (18 atoms): from 12 s (150 k-points, light settings) to 32 s (150 k-points, spin-polarised, light settings) on 4 vCPUs (AMD EPYC), summing to 2.5 min.", "Our DFT code, r²SCAN single point, 4 runs (18 atoms): from 10 s (490 k-points) to 14 s (150 k-points, spin-polarised, light settings) on 16 vCPUs (AMD EPYC), summing to 49 s.", "Our DFT code, r²SCAN relaxation (18 atoms, 245 k-points, 5 steps): 12 s on 16 vCPUs (AMD EPYC).", "Our DFT code, r²SCAN single point with band energies (18 atoms, 216 k-points, bands at 123 k-points): 14 s on 16 vCPUs (AMD EPYC).", "Together these used 31 vCPU-minutes."]}}